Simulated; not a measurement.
{"material": "amorphous SiO₂/largely crystalline HfO₂ with an oxide layer of 75% Zr and 25% Sn", "family": "dipole layers between amorphous silica and largely crystalline hafnia", "design": {"dopant": "Zr", "codopant": "Sn", "share": 25}, "added_cations_1e14_per_cm2": {"Sn": 1.81, "Zr": 5.44}, "method": "Learned potentials made this structure. NEP89 quenched the two films, and PET-MAD relaxed them, and then, with every mass set to 25 u, melted the middle of the stack at 5000 K, held it at 3200 K for 4.5 ps, cooled it to 1400 K in 9 ps and then to 100 K, and relaxed it. r²SCAN at 500 eV (PAW, Γ point, dipole correction) then relaxed it for up to 12 steps, towards 0.12 eV/Å. Atoms tagged 0 stayed where the potentials put them, and those tagged 2 moved as one body. The undoped stacks' and crystalline oxides' values were calculated beforehand in the DFT code, with the same PAW files. A threshold shift is the vacuum step of a blank, which is the same stack with a layer of HfO₂, less this stack's.", "check_against_measurements": "This method missed its check: for six elements, differences between mean shifts were 0.32 V off, where 0.25 was allowed and predicting no change gives 0.44. That supports a large change's direction, and not its size. The other quantities are unchecked. No measured shift was compared for Sn. No measured shift was compared for Zr.", "limits": "There is no silicon channel, gate metal or fixed charge, and the layer was put at the interface by hand. The potentials have no explicit long-range electrostatics. PET-MAD's energies favour large dipoles more than r²SCAN's do, so it probably exaggerates differences between layers. The slab's free faces can set its gap. The melt's height is fixed by an assumed volume for each oxide, which the added thickness mostly repeats.", "note": "This is one small glass. Its step scatters from glass to glass by 0.6 to 1.2 V, depending on the layer, so only the mean of many is a prediction. A state's shares are as the DFT code divides it among the atoms, and another division would give other shares.", "zero_of_the_shifts": "The blank only adds HfO₂ to HfO₂, which should shift nothing, yet its vacuum step lies 0.26 ± 0.05 V from that of the stack with no layer, for an unknown cause. So the zero of these shifts is unsure by about that much, and those from the blank were mostly more negative than the measured ones. This layer's mean shift is negative from the blank and positive from the stack with no layer, so the calculation doesn't show which way it moves a threshold.", "threshold_shift_of_all_cells_V": {"mean": -0.15, "standard_error": 0.069, "cells": 124, "mean_from_the_stack_with_no_layer": 0.107}, "r2SCAN": {"vacuum_step_hafnia_less_silica_eV": -1.944, "slab_gap_eV": 3.558, "highest_filled_state_shares": {"Si": 0.0, "O": 0.95, "Hf": 0.05, "Zr": 0.0, "Sn": 0.0}, "lowest_empty_state_shares": {"Si": 0.01, "O": 0.51, "Hf": 0.19, "Zr": 0.06, "Sn": 0.24}, "threshold_shift_V": -0.458, "largest_force_left_eV_per_angstrom": 0.116, "dopants": {"Sn": {"effective_coordination_number": 5.83, "oxygen_bond_angstrom": 2.087, "share_of_its_oxygens_on_Si": 0.18, "share_of_its_oxygens_on_Hf": 0.82}, "Zr": {"effective_coordination_number": 5.61, "oxygen_bond_angstrom": 2.103, "share_of_its_oxygens_on_Si": 0.41, "share_of_its_oxygens_on_Hf": 0.76}}, "Si_O_Si_bridges": 40, "oxygens_on_one_Si": 16, "O_O_bonds": 0}, "structure_from_the_learned_potentials": {"cell_angstrom": [10.5, 10.5, 29.0], "elements": "Si O O O O O Si Si Si O O Si O O O O Si O Si O O Si Si O O O Si O O Si O O Si Si O Si O Si O O Si Si Si O O O O O Si O O O O O O O O O Si O O O Si O Si O Si O O O Si O Hf Hf Hf O O O O O O O O O O O O Hf Hf Hf O O Hf Hf Hf O Hf Hf O Hf Hf O O O O O Hf O O O Hf Hf O Hf O O O Hf O Hf O O O O O O O O Hf O O O O O O Hf Hf Hf O Hf O O O O Zr O O Zr O O Zr O Zr Sn Zr O Zr O O O O O O O O O O Sn", "tags": "111000101110100101011000000101000111100011001001010100101011011010010101222211222112211111121122212121211122111121112212211112222212212122211122111111111111111111111111", "positions_angstrom": [[0.411, 5.112, 10.186], [9.355, 5.001, 9.655], [5.647, 9.166, 10.162], [1.648, 9.165, 5.535], [3.771, 7.743, 5.157], [7.476, 1.032, 5.798], [3.474, 2.022, 12.206], [8.667, 5.42, 8.212], [7.053, 8.737, 15.196], [3.294, 9.973, 14.532], [5.397, 3.773, 11.146], [5.131, 8.196, 5.944], [9.326, 8.539, 11.177], [7.151, 5.95, 8.092], [3.136, 3.356, 7.101], [1.201, 1.355, 15.167], [9.757, 3.975, 6.189], [10.156, 6.816, 13.131], [4.71, 3.02, 7.073], [3.594, 1.971, 10.606], [1.572, 4.457, 9.209], [0.182, 9.459, 6.151], [2.316, 7.725, 5.854], [6.136, 0.165, 7.821], [9.752, 8.157, 5.814], [8.655, 4.036, 7.378], [6.038, 0.501, 6.261], [4.878, 1.524, 12.862], [9.465, 2.635, 5.384], [1.704, 4.617, 12.87], [4.958, 1.707, 6.135], [1.26, 6.576, 5.434], [10.224, 6.617, 5.999], [4.708, 8.096, 10.967], [6.398, 2.496, 15.345], [5.102, 2.5, 10.182], [9.214, 0.286, 12.507], [5.891, 5.716, 7.103], [1.317, 1.88, 8.402], [0.708, 3.971, 6.906], [6.447, 10.421, 9.463], [9.333, 6.692, 14.547], [0.189, 0.71, 8.561], [9.818, 6.382, 7.57], [5.389, 6.749, 11.602], [0.458, 9.828, 7.727], [9.933, 0.17, 5.436], [6.104, 1.255, 10.314], [9.016, 1.282, 6.152], [3.051, 3.616, 12.572], [6.062, 6.858, 5.929], [10.432, 0.366, 10.119], [9.345, 1.273, 7.772], [4.539, 5.926, 7.994], [3.624, 7.598, 9.836], [2.402, 7.455, 7.464], [0.58, 6.678, 10.555], [9.585, 5.311, 5.261], [2.605, 0.958, 14.495], [2.636, 6.021, 12.899], [4.741, 8.423, 7.515], [3.91, 8.696, 12.235], [0.027, 7.639, 11.741], [5.104, 2.772, 8.617], [9.216, 10.162, 10.985], [5.697, 9.625, 5.438], [1.774, 3.389, 7.971], [0.705, 4.388, 11.615], [5.662, 4.224, 6.503], [8.19, 7.855, 14.5], [3.788, 7.325, 8.271], [7.995, 10.233, 9.894], [4.414, 4.521, 23.403], [7.914, 9.774, 23.421], [6.164, 1.857, 22.306], [7.914, 0.742, 22.029], [1.298, 7.477, 17.984], [9.887, 0.102, 16.631], [6.166, 8.48, 23.79], [4.415, 3.268, 21.818], [7.918, 8.523, 21.836], [0.882, 4.231, 14.163], [7.46, 10.106, 18.702], [6.162, 5.669, 23.836], [6.161, 0.423, 23.842], [2.638, 9.953, 17.001], [4.368, 10.425, 19.141], [2.506, 8.241, 13.502], [4.36, 8.568, 19.763], [4.67, 3.677, 16.093], [2.862, 7.494, 15.563], [4.414, 0.741, 22.021], [6.034, 1.118, 18.348], [8.144, 8.392, 19.612], [4.414, 9.776, 23.418], [0.914, 0.742, 22.022], [0.914, 4.523, 23.408], [6.124, 6.159, 18.073], [4.416, 8.521, 21.834], [9.405, 0.513, 18.6], [7.913, 4.521, 23.406], [7.852, 2.17, 18.011], [2.664, 0.426, 23.839], [4.376, 5.125, 17.588], [6.341, 1.951, 20.15], [1.414, 5.065, 18.589], [2.666, 7.111, 22.315], [9.661, 3.229, 23.781], [9.7, 2.044, 20.034], [9.408, 2.333, 15.074], [0.735, 8.626, 19.767], [0.691, 9.024, 16.636], [9.667, 8.482, 23.791], [7.807, 3.428, 19.728], [6.519, 4.849, 19.481], [6.596, 4.689, 16.733], [7.915, 5.997, 22.023], [9.663, 1.86, 22.31], [3.764, 1.918, 15.136], [9.666, 7.112, 22.316], [2.666, 5.67, 23.836], [2.384, 2.108, 20.063], [8.065, 6.735, 18.257], [9.811, 7.158, 20.175], [9.804, 4.388, 16.798], [2.665, 3.23, 23.774], [0.91, 3.269, 21.824], [9.665, 0.425, 23.843], [2.664, 1.858, 22.304], [7.914, 3.27, 21.821], [9.521, 4.545, 19.441], [9.664, 5.67, 23.836], [0.916, 5.994, 22.022], [9.531, 9.807, 20.258], [0.915, 8.52, 21.834], [0.803, 3.397, 19.62], [0.914, 9.776, 23.417], [6.165, 7.112, 22.314], [6.163, 3.228, 23.775], [9.666, 0.386, 14.515], [6.386, 8.013, 16.521], [9.718, 8.625, 18.128], [4.416, 5.994, 22.017], [2.664, 8.482, 23.788], [2.672, 6.03, 17.218], [5.378, 0.131, 16.549], [5.627, 9.068, 14.445], [4.674, 5.109, 12.484], [6.157, 7.621, 19.959], [2.62, 7.765, 20.215], [8.09, 3.777, 15.735], [4.375, 2.262, 17.754], [4.335, 8.9, 16.249], [0.768, 3.234, 15.896], [9.987, 6.126, 18.079], [7.683, 10.294, 15.028], [5.64, 0.796, 14.584], [8.527, 5.284, 14.564], [1.231, 8.617, 12.129], [1.049, 10.385, 18.835], [10.23, 6.968, 15.925], [1.07, 2.362, 17.784], [0.583, 9.334, 14.65], [4.983, 4.735, 14.363], [2.293, 1.179, 12.898], [4.277, 7.588, 17.961], [2.566, 4.271, 16.151], [2.718, 1.082, 18.336]]}, "structure_after_r2SCAN": {"cell_angstrom": [10.5, 10.5, 29.0], "elements": "Si O O O O O Si Si Si O O Si O O O O Si O Si O O Si Si O O O Si O O Si O O Si Si O Si O Si O O Si Si Si O O O O O Si O O O O O O O O O Si O O O Si O Si O Si O O O Si O Hf Hf Hf O O O O O O O O O O O O Hf Hf Hf O O Hf Hf Hf O Hf Hf O Hf Hf O O O O O Hf O O O Hf Hf O Hf O O O Hf O Hf O O O O O O O O Hf O O O O O O Hf Hf Hf O Hf O O O O Zr O O Zr O O Zr O Zr Sn Zr O Zr O O O O O O O O O O Sn", "tags": "111000101110100101011000000101000111100011001001010100101011011010010101222211222112211111121122212121211122111121112212211112222212212122211122111111111111111111111111", "positions_angstrom": [[0.398, 5.119, 10.116], [9.333, 4.989, 9.648], [5.647, 9.176, 10.139], [1.648, 9.165, 5.535], [3.771, 7.743, 5.157], [7.476, 1.032, 5.798], [3.391, 2.085, 12.097], [8.667, 5.42, 8.212], [7.034, 8.771, 14.972], [3.257, 10.006, 14.362], [5.386, 3.807, 11.095], [5.131, 8.196, 5.944], [9.262, 8.531, 11.042], [7.151, 5.95, 8.092], [3.136, 3.356, 7.101], [1.162, 1.388, 15.028], [9.757, 3.975, 6.189], [10.185, 6.855, 12.97], [4.71, 3.02, 7.073], [3.536, 2.049, 10.507], [1.588, 4.468, 9.189], [0.182, 9.459, 6.151], [2.316, 7.725, 5.854], [6.136, 0.165, 7.821], [9.752, 8.157, 5.814], [8.655, 4.036, 7.378], [6.038, 0.501, 6.261], [4.808, 1.585, 12.721], [9.465, 2.635, 5.384], [1.661, 4.678, 12.77], [4.958, 1.707, 6.135], [1.26, 6.576, 5.434], [10.224, 6.617, 5.999], [4.706, 8.122, 10.941], [6.353, 2.515, 15.17], [5.086, 2.51, 10.168], [9.132, 0.29, 12.396], [5.891, 5.716, 7.103], [1.317, 1.88, 8.402], [0.708, 3.971, 6.906], [6.422, 10.438, 9.441], [9.296, 6.719, 14.344], [0.189, 0.71, 8.561], [9.818, 6.382, 7.57], [5.436, 6.815, 11.595], [0.458, 9.828, 7.727], [9.933, 0.17, 5.436], [6.057, 1.247, 10.323], [9.016, 1.282, 6.152], [2.993, 3.667, 12.494], [6.062, 6.858, 5.929], [10.434, 0.365, 10.109], [9.345, 1.273, 7.772], [4.539, 5.926, 7.994], [3.631, 7.573, 9.835], [2.402, 7.455, 7.464], [0.582, 6.692, 10.413], [9.585, 5.311, 5.261], [2.561, 0.982, 14.353], [2.58, 6.076, 12.764], [4.741, 8.423, 7.515], [3.86, 8.73, 12.165], [0.006, 7.671, 11.562], [5.104, 2.772, 8.617], [9.179, 10.159, 10.893], [5.697, 9.625, 5.438], [1.774, 3.389, 7.971], [0.65, 4.405, 11.545], [5.662, 4.224, 6.503], [8.166, 7.897, 14.256], [3.788, 7.325, 8.271], [7.978, 10.276, 9.811], [4.378, 4.541, 23.152], [7.878, 9.793, 23.171], [6.128, 1.876, 22.056], [7.878, 0.761, 21.778], [1.247, 7.495, 17.771], [9.867, 0.118, 16.43], [6.129, 8.499, 23.54], [4.379, 3.288, 21.568], [7.881, 8.543, 21.585], [0.821, 4.333, 14.06], [7.415, 10.124, 18.468], [6.126, 5.688, 23.585], [6.124, 0.442, 23.592], [2.612, 9.971, 16.805], [4.341, 10.443, 18.934], [2.39, 8.283, 13.348], [4.323, 8.582, 19.518], [4.62, 3.698, 15.928], [2.788, 7.524, 15.387], [4.378, 0.76, 21.77], [6.02, 1.141, 18.109], [8.099, 8.416, 19.369], [4.377, 9.795, 23.167], [0.877, 0.762, 21.771], [0.878, 4.542, 23.158], [6.088, 6.174, 17.862], [4.38, 8.54, 21.584], [9.371, 0.531, 18.382], [7.876, 4.54, 23.156], [7.817, 2.206, 17.762], [2.628, 0.445, 23.588], [4.342, 5.144, 17.413], [6.317, 1.966, 19.905], [1.366, 5.089, 18.371], [2.629, 7.131, 22.065], [9.624, 3.249, 23.531], [9.662, 2.065, 19.801], [9.373, 2.371, 14.869], [0.698, 8.645, 19.535], [0.678, 9.041, 16.432], [9.631, 8.501, 23.541], [7.779, 3.448, 19.486], [6.5, 4.877, 19.27], [6.564, 4.71, 16.538], [7.878, 6.016, 21.772], [9.627, 1.879, 22.06], [3.718, 1.947, 14.974], [9.629, 7.132, 22.066], [2.63, 5.689, 23.586], [2.348, 2.122, 19.838], [8.03, 6.764, 18.019], [9.773, 7.182, 19.934], [9.745, 4.412, 16.6], [2.629, 3.249, 23.523], [0.873, 3.289, 21.574], [9.629, 0.444, 23.592], [2.628, 1.878, 22.054], [7.877, 3.289, 21.571], [9.485, 4.568, 19.228], [9.628, 5.689, 23.586], [0.879, 6.014, 21.772], [9.488, 9.824, 20.026], [0.878, 8.539, 21.584], [0.76, 3.43, 19.4], [0.878, 9.796, 23.167], [6.128, 7.131, 22.064], [6.126, 3.247, 23.525], [9.632, 0.426, 14.354], [6.356, 8.035, 16.284], [9.68, 8.667, 17.904], [4.379, 6.014, 21.767], [2.628, 8.501, 23.538], [2.644, 6.059, 17.028], [5.314, 0.149, 16.346], [5.61, 9.121, 14.227], [4.641, 5.17, 12.373], [6.117, 7.638, 19.723], [2.588, 7.775, 19.965], [8.034, 3.8, 15.513], [4.341, 2.284, 17.565], [4.315, 8.908, 16.017], [0.718, 3.27, 15.726], [9.943, 6.148, 17.856], [7.655, 10.327, 14.865], [5.6, 0.827, 14.393], [8.475, 5.322, 14.349], [1.192, 8.683, 11.913], [1.014, 10.409, 18.614], [10.179, 6.995, 15.721], [1.032, 2.39, 17.586], [0.574, 9.368, 14.448], [4.955, 4.803, 14.239], [2.22, 1.215, 12.764], [4.245, 7.611, 17.721], [2.532, 4.29, 15.982], [2.696, 1.097, 18.13]]}, "run_times": ["melt and quench of 2 cells with the learned potential PET-MAD, 64 runs (168 atoms): 4,384 to 7,392 s each on 4 vCPUs (AMD EPYC).", "r²SCAN relaxation, 128 runs (168 atoms): 112 to 1,447 s each on 16 vCPUs (AMD EPYC, Intel Xeon).", "HSE06 single point, 4 runs (168 atoms): 461 to 690 s each on 16 vCPUs (AMD EPYC, Intel Xeon)."]}